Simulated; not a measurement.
{"formula": "BeCdSi2P4", "space_group": "I-4", "property": "large polarons", "method": {"name": "r²SCAN, by Fröhlich's model and Feynman's solution of it, from the band masses, the Born charges and the vibrations at Γ", "program": "dft", "known_error": "In our tests on six simple semiconductors and halides, the electrons' coupling lay within 20% of the value that follows from measurements in five (listed by Devreese, arXiv:cond-mat/0004497) and was half of it in CuCl (whose measured phonon we took from memory), and holes, edges of d or f bands and compounds of Pb, Bi or Po weren't tested."}, "notes": ["Masses are in electron masses, at the polar phonons' energy from each band edge, and α is the Fröhlich coupling. The model leaves out short-range forces, which can trap a carrier whatever its α.", "Here k is in the reciprocal vectors of the cell that is given.", "The remaining notes are on the crystal's structure and ground state.", "The gap in r²SCAN is typically 20 to 30% too narrow, by our tests."], "structure": {"cell": {"a": 5.376, "c": 10.466}, "sites": [["Be", "2a", 0, 0, 0], ["Cd", "2c", 0, 0.5, 0.25], ["Si", "2b", 0, 0, 0.5], ["Si", "2d", 0, 0.5, 0.75], ["P", "8g", 0.2257, 0.2668, 0.8856]], "relaxed_in": "r²SCAN", "starting_structure": "a calculated one from the Open Quantum Materials Database"}, "values": {"electron_frohlich_coupling": 0.171, "electron_polaron_binding_meV": 9.6, "electron_polaron_mass_m_e": 0.45, "hole_frohlich_coupling": 0.195, "hole_polaron_binding_meV": 11, "hole_polaron_mass_m_e": 0.48, "mean_longitudinal_polar_phonon_meV": 56}, "ground_state": {"method": "r²SCAN", "program": "dft", "energy_above_hull_meV_per_atom": 48, "magnetic_order": "none"}, "notes_on_the_results": {"notes": ["ε∞ is 9.38 and ε₀ is 11.2, and 1/ε∞ − 1/ε₀, as a mean over directions, is 0.0173. The longitudinal polar modes that screen most lie between 37 and 67 meV.", "Electrons, at a point near k = (0.14, 0, 1): the conductivity mass is 0.43, and α uses ⟨√m⟩² = 0.39. Summed over the polar modes, α is 0.17, and with a mean phonon of 56 meV the length √(ħ/2mω) is 13.2 Å. The polaron is bound by 9.6 meV, and its mass is 0.45. With the band's anisotropy, the coupling adds to the polaron's mass, to first order, as α = 0.19 would in a round band. By direction and band, the masses run from about 0.27 to 1.0 or more, so one mass stands for them only roughly. Another valley at a point near k = (0, 0, 0.15), 0.06 eV further from the gap, is left out.", "Holes, at Γ: the conductivity mass is 0.46, and α uses ⟨√m⟩² = 0.51, over 2 bands. Summed over the polar modes, α is 0.20, and with a mean phonon of 56 meV the length √(ħ/2mω) is 11.6 Å. The polaron is bound by 11.0 meV, and its mass is 0.48. With the band's anisotropy, the coupling adds to the polaron's mass, to first order, as α = 0.26 would in a round band. By direction and band, the masses run from about 0.15 to 4.8 or more, so one mass stands for them only roughly.", "Each band within 0.12 eV of an edge is calculated out to 0.4 Å⁻¹ from it, and interpolated smoothly between the calculated directions. The conductivity mass is from the carriers' mean squared speed in those bands, by Boltzmann's weights. Their kT is set to two fifths of the phonons' energy, so that a parabolic band's current would be carried at that energy.", "For the coupling and the range of masses, a band is taken as a parabola in each direction, which understates α and the polaron's mass where it flattens further out. Where it doesn't reach the phonons' energy, the parabola is fitted where it comes nearest to that, and is rough. In the coupling, a split-off band counts by its Boltzmann factor at 300 K, or is left out if it's over 0.04 eV away and flat in some direction. A polaron's mass is the conductivity mass times the factor that Feynman's whole solution gives for the ellipsoid that best fits its band."]}, "run_times": {"this_property": ["r²SCAN DFPT Γ-point phonons, permittivity and Born charges with their ground state (8 atoms, 5×5×5 k-mesh, further k-points of its own for the field's response): 25 s on 16 vCPUs (AMD EPYC).", "r²SCAN single point with band energies (8 atoms, 75 k-points, bands at 197 k-points): 8 s on 16 vCPUs (AMD EPYC).", "r²SCAN single point with band energies, 6 runs (8 atoms, 75 k-points): from 6 s (bands at 1 k-point) to 13 s (bands at 169 k-points) on 4 vCPUs, summing to 54 s.", "Together these used 12 vCPU-minutes."]}}